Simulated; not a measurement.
{"formula": "LaHfPt2Al", "space_group": "I-4m2", "property": "optical response and colour of a metal", "method": {"name": "r²SCAN", "program": "dft", "known_error": "In our tests on 21 metals, its reflectance near 633 nm missed the measured one by 4 percentage points in the median, but by 19 to 28 in copper, TiN and AuAl₂, and in an earlier test by 38 in VN."}, "notes": ["The spectrum is that of independent particles, without local fields or spin–orbit coupling. The free electrons' damping isn't calculated, but taken as 0.1 eV. The transitions between bands are smeared by 0.1 eV, and their lifetimes, which would smooth peaks and dips, are left out.", "A reflectance is a flat surface's at normal incidence, and the colour is that of its mirror reflection in daylight. They and ε are means over polarisations. The film is free-standing and has that mean ε, and the sunlight is AM1.5G. The sphere is far smaller than the wavelength, and a value for a range is a mean over photon energy. The dip is the lowest clear local minimum from 390 to 750 nm, and its place is only rough.", "r²SCAN misplaces the f levels of La, so the transitions from or to them are unreliable.", "The lowest plasmon is taken as the first energy at which ε₁ rises through zero with an ε₂ under 2, or under 5 if that zero is sharp. The strongest peak of energy loss can lie far higher. Over 8 eV ε₁ often grazes zero, so the plasmon can be many eV wide, and another zero could have counted. Its energy hasn't been tested against measurement."], "values": {"unscreened_plasma_energy_of_free_electrons_eV": 3.42, "least_unscreened_plasma_energy_over_polarisations_eV": 1.98, "polarisation_of_plasmon_and_onset": "across c", "lowest_plasmon_eV": 14.0, "interband_onset_eV": null, "reflectance_percent": {"450 nm": 42, "550 nm": 50, "633 nm": 54, "650 nm": 58}, "permittivity_at_633_nm": {"ε1": -4.6, "ε2": 14}, "dip_in_reflectance": {"wavelength_nm": 410, "reflectance_percent": 37}, "interband_ε2": {"0.5 eV": 57, "0.75 eV": 38, "1 eV": 42, "1.25 eV": 28, "1.5 eV": 26, "2 eV": 13, "3 eV": 8.7, "5 eV": 7.7}, "plasmonic_quality_−ε1/ε2_at_633_nm": 0.34, "colour_CIELAB": {"L*": 75, "a*": -1, "b*": 8, "C*": 8}, "sunlight_absorbed_by_an_opaque_piece_percent": 44, "daylight_through_a_10_nm_film_percent": 32, "width_of_hyperbolic_range_eV": 0.0, "absorption_of_a_small_sphere_in_water_um2_per_um3": {"400 to 700 nm": 20, "700 to 1350 nm": 5.4}, "mean_interband_ε2_from_800_to_2500_nm": 36}, "structure": {"cell": {"a": 4.252, "c": 11.783}, "sites": [["La", "2a", 0, 0, 0], ["Hf", "2c", 0, 0.5, 0.25], ["Pt", "4e", 0, 0, 0.3849], ["Al", "2d", 0, 0.5, 0.75]], "relaxed_in": "r²SCAN", "starting_structure": "a calculated one from the Alexandria database"}, "ground_state": {"method": "r²SCAN", "program": "dft", "energy_above_hull_meV_per_atom": 59, "magnetic_order": "none"}, "notes_on_the_results": {"notes": ["The free electrons' plasma energy is 3.42 eV (3.9 across c and 2.0 along c). The plasmon is given for light polarised across c, where the crystal conducts best. That polarisation's ε₁ first rises through zero at 0.81 eV, but with an ε₂ of 39 that is too damped to count as a plasmon. The lowest zero that is sharp, or has little loss, is the plasmon at 14.00 eV. By axis, the lowest plasmons are: none under 8 eV (a zero at 0.81 eV is too damped) across c and 7.91 eV (a zero at 0.11 eV is too damped) along c.", "For light polarised across c, the ε₂ of the transitions between bands is already over 1 at 0.3 eV, the lowest energy that is looked at, so no onset is given. A clear window, in which it stays under 1 just above the plasmon, is looked for only where the plasmon lies under 5 eV.", "At 633 nm, by axis, ε is −3.1 + 11i across c and −7.7 + 18i along c. Depending on the polarisation, it reflects 51% across c and 62% along c, a contrast of 11 points.", "The absorption of a small sphere of it in water has no strong, clear peak between 0.5 and 5 eV, but rises to 57 μm² per μm³ by 5 eV. The sphere's plasmon needs ε₁ near −3.5 and a small ε₂.", "From 4.85 eV to 6.09 eV, ε₁ is negative for one polarisation and positive for another, and that is the widest of several such stretches. But to count as hyperbolic it has to be larger in size than ε₂ in both, and no such range is 0.05 eV wide. Within that stretch it comes nearest at 5.83 eV, where ε is 1.5 + 8.8i across c and −1.1 + 6.6i along c."]}, "run_times": {"this_property": ["r²SCAN single point with independent-particle optics (5 atoms, 576 k-points, 97 bands, k·p interpolation between the k-points): 59 s on 4 vCPUs (AMD EPYC)."]}}